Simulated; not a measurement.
{"material": "TiNiGa on β-Ga₂O₃(010)", "family": "contacts to zinc oxide and gallium oxide", "design": {"semiconductor": "beta-Ga2O3", "face": "(010)", "contact": "TiNiGa"}, "name": "TiNiGa on β-Ga₂O₃(010)", "semiconductor": "beta-Ga2O3", "semiconductor_face": "(010)", "contact": "TiNiGa", "contact_structure": "relaxed from COD 1522447", "contact_space_group": "P-62m", "spin": "parallel moments", "terminating_element": null, "segregated_element": null, "method": "Periodic cells of alternating semiconductor and contact, each with two interfaces and its own orientation of the contact, which takes the strain. The learned potential PET-MAD chose each cell's endings and arrangement. The DFT code then relaxed all but the semiconductor's middle in r²SCAN (PAW, 480 eV). A barrier joins r²SCAN's Fermi level to the bulk's HSE06 band edges through the electrostatic potential in that middle. It and the interface energy are means of the cell's two interfaces. The interface energy is against the bulk semiconductor and the strained contact, whose strain energy is the learned potential's, at the chemical potentials given, which are in the middle of any range that is left free, and against the pure element for any added atoms. That with no reservoir has each cell at the potentials that favour it least, of those that the two crystals allow. A relaxation has settled once its forces are under 0.12 eV/Å and the next step promises under 0.03 eV, or once they are under 0.35 eV/Å and two steps have gained under 0.03 eV.", "check_against_measurements": {"summary": "This method failed its comparison with measurements on such contacts. Against published electron barriers of 28 contacts on ZnO and β-Ga₂O₃, it was 0.57 eV off (root mean square), and 0.28 eV too low on average. The difference between two contacts was 0.75 eV off, which is worse than the 0.25 eV of predicting none, as it makes barriers vary with the metal far more than measured ones do. Compounds and interface energies are unchecked. That comparison came before the search was made to favour stoichiometric faces, and a rerun of most of its cases was still worse than predicting none. The calculated gaps of ZnO and β-Ga₂O₃ are only 2.50 and 4.19 eV, against a measured 3.35 (as quoted in Allen's thesis, University of Canterbury, 2008) and 4.88 (as quoted by Mock et al., Physical Review B 96, 245205, 2017), so hole barriers are probably too low. So these values are this method's, and aren't known to be a real contact's.", "properties": {}}, "notes": ["every interface is clean and at 0 K; the search lets the outer 3 to 4 Å of each crystal mix, which for a reactive metal can take up most or all of the contact, as that may be only 11 Å thick", "the search is short and can miss the lowest arrangement, and the barriers have no image lowering or band bending", "the k-mesh is shifted to leave out the zone's centre, so states at a band's very edge aren't sampled; a negative barrier means that the Fermi level lies in the band, and its size is rough", "in choosing the cells, any more or less O than a stoichiometric face has was priced at whichever end of the semiconductor's range of chemical potentials favours it least", "the learned potential has no spin; in r²SCAN the moments were set parallel and no other order was tried, though the real crystal may be antiferromagnetic or nonmagnetic"], "caution": "Some of these results are doubtful; see the notes after them.", "electron_barrier_eV": 0.03, "hole_barrier_eV": 4.15, "hse06_band_gap_eV": 4.19, "interface_energy_J_per_m2": -0.03, "interface_energy_with_no_reservoir_J_per_m2": 1.08, "values_are": "means over the cells", "cells_without_a_result": 0, "barrier_standard_error_eV": 0.27, "barrier_standard_error_is": "from the 0.27 eV by which such a contact's cells usually scatter", "chemical_potentials_against_the_elements_eV": {"Ga": -0.59, "O": -3.09, "Ti": -0.59, "Ni": -0.59}, "cells": [{"contact_face": "(11-20)", "contact_strains_percent": [1.2, -5.4], "area_angstrom2": 69.1, "formula": "Ga77Ni24O83Ti31", "electron_barrier_eV": 0.03, "hole_barrier_eV": 4.15, "interface_energy_J_per_m2": -0.03, "rough_electron_barriers_at_the_semiconductors_upper_and_lower_faces_from_the_field_in_its_middle_eV": [0.27, -0.21], "k_mesh": [6, 2, 1], "largest_force_eV_per_angstrom": 0.078, "relaxation_settled": true, "thickest_mixed_layer_angstrom": 0.6, "contact_atoms": 79, "contact_atoms_over_3.6_angstrom_from_the_semiconductors": 52, "structure_from_the_learned_potential": {"lattice_angstrom": [[5.808, 0.0, 0.0], [2.884, 11.902, 0.0], [1.442, 1.993, 36.354]], "species": ["Ga", "Ga", "Ga", "Ga", "Ga", "Ga", "Ni", "Ni", "Ni", "Ni", "Ni", "Ni", "Ti", "Ti", "Ti", "Ti", "Ti", "Ti", "Ga", "Ti", "O", "O", "Ga", "Ga", "O", "O", "O", "O", "O", "O", "O", "O", "O", "O", "Ga", "Ga", "Ga", "Ga", "Ga", "Ga", "Ga", "Ga", "O", "O", "O", "O", "O", "O", "Ga", "Ga", "Ga", "Ga", "O", "O", "O", "O", "O", "O", "Ga", "Ga", "Ga", "Ga", "O", "O", "O", "O", "O", "O", "Ga", "Ga", "Ga", "Ga", "O", "O", "O", "O", "O", "O", "Ga", "Ga", "Ga", "Ga", "O", "O", "O", "O", "O", "O", "Ga", "Ga", "Ga", "Ga", "O", "O", "O", "O", "O", "O", "Ga", "Ga", "Ga", "Ga", "O", "O", "O", "O", "O", "O", "Ga", "Ga", "Ga", "Ga", "O", "O", "O", "O", "O", "O", "Ga", "Ga", "Ga", "Ga", "O", "O", "O", "O", "O", "O", "Ga", "Ga", "O", "O", "Ga", "Ga", "O", "O", "O", "O", "Ga", "Ga", "O", "O", "Ga", "O", "O", "O", "O", "Ga", "Ga", "O", "Ga", "O", "O", "O", "O", "Ti", "Ti", "Ti", "Ti", "Ti", "Ti", "Ga", "Ga", "Ga", "Ga", "Ga", "Ga", "Ni", "Ni", "Ni", "Ni", "Ni", "Ni", "Ti", "Ti", "Ti", "Ti", "Ti", "Ti", "Ga", "Ga", "Ga", "Ga", "Ga", "Ga", "Ni", "Ni", "Ni", "Ni", "Ni", "Ni", "Ti", "Ti", "Ti", "Ti", "Ti", "Ti", "Ga", "Ga", "Ga", "Ga", "Ga", "Ga", "Ni", "Ni", "Ni", "Ni", "Ni", "Ni", "Ti", "Ti", "Ti", "Ti", "Ti", "Ti"], "cartesian_positions_angstrom": [[5.763, 5.968, -13.138], [2.936, 5.935, -13.139], [5.793, 10.336, -12.614], [2.914, 1.567, -12.613], [2.894, 10.267, -12.688], [5.803, 1.635, -12.687], [5.64, 3.958, -11.725], [3.062, 7.945, -11.727], [5.648, 7.924, -11.565], [3.048, 3.978, -11.562], [4.2, 11.888, -11.471], [4.502, 0.014, -11.471], [7.254, 5.959, -10.819], [4.35, 5.952, -10.734], [7.294, 9.508, -10.552], [1.409, 2.389, -10.553], [4.315, 9.623, -10.368], [4.39, 2.286, -10.364], [2.909, 0.003, -9.731], [2.889, 11.899, -9.146], [2.855, 6.103, -9.219], [5.839, 5.808, -9.217], [2.91, 4.167, -9.062], [5.778, 7.741, -9.059], [2.788, 9.928, -9.078], [5.909, 1.97, -9.076], [2.778, 1.967, -9.043], [5.918, 9.934, -9.043], [4.395, -0.022, -7.671], [4.3, 11.924, -7.668], [4.146, 4.043, -7.612], [4.543, 7.858, -7.61], [1.574, 3.907, -7.627], [7.116, 7.996, -7.622], [5.777, 4.848, -7.631], [2.912, 7.055, -7.628], [1.467, 1.93, -7.482], [7.226, 9.971, -7.48], [4.306, 10.856, -6.125], [4.386, 1.046, -6.125], [2.992, 4.096, -6.013], [5.7, 7.805, -6.012], [2.731, 9.901, -6.089], [5.96, 2.0, -6.091], [5.878, 9.828, -6.085], [2.814, 2.074, -6.085], [2.841, 6.018, -6.112], [5.852, 5.883, -6.113], [5.802, 4.873, -4.557], [2.89, 7.029, -4.557], [7.328, 10.013, -4.557], [1.364, 1.888, -4.557], [4.192, 3.996, -4.557], [4.5, 7.906, -4.557], [1.58, 3.888, -4.557], [7.111, 8.013, -4.557], [4.309, 0.045, -4.557], [4.382, 11.857, -4.557], [4.339, 10.824, -3.038], [4.352, 1.078, -3.038], [2.982, 4.062, -3.038], [5.709, 7.839, -3.038], [2.729, 9.947, -3.038], [5.962, 1.955, -3.038], [5.926, 9.839, -3.038], [2.766, 2.062, -3.038], [2.847, 5.996, -3.038], [5.844, 5.906, -3.038], [5.802, 4.873, -1.519], [2.89, 7.029, -1.519], [7.328, 10.013, -1.519], [1.364, 1.888, -1.519], [4.192, 3.996, -1.519], [4.5, 7.906, -1.519], [1.58, 3.888, -1.519], [7.111, 8.013, -1.519], [4.309, 0.045, -1.519], [4.382, 11.857, -1.519], [4.339, 10.824, 0.0], [4.352, 1.078, 0.0], [2.982, 4.062, 0.0], [5.709, 7.839, 0.0], [2.729, 9.947, 0.0], [5.962, 1.955, 0.0], [5.926, 9.839, 0.0], [2.766, 2.062, 0.0], [2.847, 5.996, 0.0], [5.844, 5.906, 0.0], [5.802, 4.873, 1.519], [2.89, 7.029, 1.519], [7.328, 10.013, 1.519], [1.364, 1.888, 1.519], [4.192, 3.996, 1.519], [4.5, 7.906, 1.519], [1.58, 3.888, 1.519], [7.111, 8.013, 1.519], [4.309, 0.045, 1.519], [4.382, 11.857, 1.519], [4.339, 10.824, 3.038], [4.352, 1.078, 3.038], [2.982, 4.062, 3.038], [5.709, 7.839, 3.038], [2.729, 9.947, 3.038], [5.962, 1.955, 3.038], [5.926, 9.839, 3.038], [2.766, 2.062, 3.038], [2.847, 5.996, 3.038], [5.844, 5.906, 3.038], [5.802, 4.873, 4.557], [2.89, 7.029, 4.557], [7.328, 10.013, 4.557], [1.364, 1.888, 4.557], [4.192, 3.996, 4.557], [4.5, 7.906, 4.557], [1.58, 3.888, 4.557], [7.111, 8.013, 4.557], [4.309, 0.045, 4.557], [4.382, 11.857, 4.557], [4.35, 10.852, 6.124], [4.347, 1.092, 6.046], [2.973, 4.088, 6.037], [5.716, 7.827, 6.016], [2.745, 9.948, 6.086], [5.947, 1.989, 6.075], [5.93, 9.842, 6.112], [2.762, 2.08, 6.103], [2.829, 6.008, 6.107], [5.852, 5.887, 6.114], [1.366, 1.863, 7.53], [7.34, 10.062, 7.55], [4.488, 7.863, 7.546], [7.106, 8.013, 7.602], [5.791, 4.86, 7.637], [2.87, 7.03, 7.632], [1.574, 3.903, 7.625], [4.167, 4.029, 7.609], [4.305, 0.083, 7.595], [4.384, 11.858, 7.694], [5.697, 7.859, 8.957], [2.94, 4.094, 9.056], [5.948, 2.033, 9.066], [2.766, 9.982, 9.085], [4.365, 1.129, 9.088], [5.914, 9.85, 9.134], [2.787, 2.109, 9.124], [2.825, 6.03, 9.233], [5.817, 5.864, 9.244], [4.344, 10.979, 9.419], [1.383, 1.785, 10.468], [4.382, 7.95, 10.456], [7.339, 9.936, 10.487], [7.104, 7.954, 10.475], [1.549, 3.896, 10.628], [4.345, 0.081, 10.612], [4.181, 4.088, 10.632], [2.862, 6.934, 10.896], [5.798, 4.983, 10.902], [5.659, 7.866, 11.852], [5.765, 11.828, 12.06], [2.858, 11.821, 12.119], [2.92, 4.109, 12.141], [4.418, 2.043, 12.914], [1.321, 2.016, 12.953], [7.237, 6.125, 13.207], [7.28, 9.733, 13.215], [4.326, 6.14, 13.247], [4.348, 9.757, 13.26], [2.875, 7.957, 14.102], [5.827, 7.942, 14.272], [7.089, 11.903, 14.314], [1.586, 0.04, 14.321], [1.423, 3.977, 14.314], [4.348, 3.985, 14.324], [2.896, 2.062, 15.131], [5.782, 1.948, 15.181], [2.883, 5.609, 15.607], [5.795, 5.704, 15.592], [2.884, 10.301, 15.557], [5.792, 10.185, 15.657], [7.31, 7.942, 16.188], [4.282, 7.946, 16.162], [1.405, 3.68, 16.821], [4.38, 3.689, 16.824], [4.324, 0.316, 16.813], [1.472, 0.321, 16.815], [7.337, 9.912, 17.751], [4.238, 9.91, 17.745], [7.143, 5.977, 17.76], [4.441, 5.986, 17.757], [5.793, 1.984, 17.795], [2.902, 2.019, 17.763], [2.889, 7.9, 18.533], [5.789, 7.993, 18.517], [2.879, 11.618, 19.087], [5.785, 11.555, 19.128], [5.794, 4.295, 19.166], [2.891, 4.339, 19.069], [4.327, 1.997, 19.705], [1.466, 1.997, 19.696], [7.276, 9.588, 20.264], [4.308, 9.589, 20.262], [4.336, 6.31, 20.272], [7.25, 6.31, 20.273], [4.214, 3.99, 21.241], [1.57, 3.992, 21.214], [4.463, -0.001, 21.241], [1.34, -0.002, 21.214], [5.791, 7.962, 21.238], [2.889, 7.941, 21.299], [5.801, 2.042, 21.986], [2.894, 1.949, 22.006], [5.778, 5.61, 22.531], [2.894, 5.677, 22.645], [5.802, 10.28, 22.523], [2.88, 10.217, 22.644]]}, "structure_relaxed_in_r2scan": {"lattice_angstrom": [[5.808, 0.0, 0.0], [2.884, 11.902, 0.0], [1.454, 2.016, 36.394]], "species": ["Ga", "Ga", "Ga", "Ga", "Ga", "Ga", "Ni", "Ni", "Ni", "Ni", "Ni", "Ni", "Ti", "Ti", "Ti", "Ti", "Ti", "Ti", "Ga", "Ti", "O", "O", "Ga", "Ga", "O", "O", "O", "O", "O", "O", "O", "O", "O", "O", "Ga", "Ga", "Ga", "Ga", "Ga", "Ga", "Ga", "Ga", "O", "O", "O", "O", "O", "O", "Ga", "Ga", "Ga", "Ga", "O", "O", "O", "O", "O", "O", "Ga", "Ga", "Ga", "Ga", "O", "O", "O", "O", "O", "O", "Ga", "Ga", "Ga", "Ga", "O", "O", "O", "O", "O", "O", "Ga", "Ga", "Ga", "Ga", "O", "O", "O", "O", "O", "O", "Ga", "Ga", "Ga", "Ga", "O", "O", "O", "O", "O", "O", "Ga", "Ga", "Ga", "Ga", "O", "O", "O", "O", "O", "O", "Ga", "Ga", "Ga", "Ga", "O", "O", "O", "O", "O", "O", "Ga", "Ga", "Ga", "Ga", "O", "O", "O", "O", "O", "O", "Ga", "Ga", "O", "O", "Ga", "Ga", "O", "O", "O", "O", "Ga", "Ga", "O", "O", "Ga", "O", "O", "O", "O", "Ga", "Ga", "O", "Ga", "O", "O", "O", "O", "Ti", "Ti", "Ti", "Ti", "Ti", "Ti", "Ga", "Ga", "Ga", "Ga", "Ga", "Ga", "Ni", "Ni", "Ni", "Ni", "Ni", "Ni", "Ti", "Ti", "Ti", "Ti", "Ti", "Ti", "Ga", "Ga", "Ga", "Ga", "Ga", "Ga", "Ni", "Ni", "Ni", "Ni", "Ni", "Ni", "Ti", "Ti", "Ti", "Ti", "Ti", "Ti", "Ga", "Ga", "Ga", "Ga", "Ga", "Ga", "Ni", "Ni", "Ni", "Ni", "Ni", "Ni", "Ti", "Ti", "Ti", "Ti", "Ti", "Ti"], "cartesian_positions_angstrom": [[5.794, 5.973, -13.128], [2.898, 5.93, -13.128], [5.766, 10.306, -12.618], [2.931, 1.597, -12.618], [2.904, 10.253, -12.688], [5.788, 1.65, -12.687], [5.767, 3.967, -11.724], [2.929, 7.936, -11.725], [5.745, 7.938, -11.546], [2.944, 3.965, -11.545], [4.208, 11.902, -11.488], [4.492, 0.001, -11.48], [7.25, 5.953, -10.767], [4.346, 5.951, -10.754], [7.296, 9.579, -10.51], [1.397, 2.317, -10.508], [4.249, 9.616, -10.366], [4.444, 2.292, -10.366], [2.908, 0.001, -9.714], [2.893, 11.899, -9.138], [2.853, 6.065, -9.169], [5.837, 5.839, -9.169], [2.958, 4.136, -9.054], [5.73, 7.768, -9.054], [2.773, 9.899, -9.016], [5.914, 2.0, -9.018], [2.785, 1.923, -8.99], [5.907, 9.979, -8.992], [4.401, -0.022, -7.64], [4.294, 11.922, -7.638], [4.172, 4.027, -7.577], [4.517, 7.876, -7.575], [1.601, 3.905, -7.587], [7.088, 7.997, -7.586], [5.799, 4.843, -7.63], [2.891, 7.06, -7.63], [1.452, 1.922, -7.49], [7.24, 9.98, -7.49], [4.31, 10.849, -6.141], [4.382, 1.05, -6.143], [2.995, 4.092, -6.041], [5.696, 7.81, -6.041], [2.733, 9.901, -6.054], [5.959, 1.999, -6.055], [5.887, 9.832, -6.051], [2.805, 2.069, -6.051], [2.842, 6.022, -6.094], [5.849, 5.88, -6.094], [5.802, 4.873, -4.557], [2.89, 7.029, -4.557], [7.328, 10.013, -4.557], [1.364, 1.888, -4.557], [4.192, 3.996, -4.557], [4.5, 7.906, -4.557], [1.58, 3.888, -4.557], [7.111, 8.013, -4.557], [4.309, 0.045, -4.557], [4.382, 11.857, -4.557], [4.339, 10.824, -3.038], [4.352, 1.078, -3.038], [2.982, 4.062, -3.038], [5.709, 7.839, -3.038], [2.729, 9.947, -3.038], [5.962, 1.955, -3.038], [5.926, 9.839, -3.038], [2.766, 2.062, -3.038], [2.847, 5.996, -3.038], [5.844, 5.906, -3.038], [5.802, 4.873, -1.519], [2.89, 7.029, -1.519], [7.328, 10.013, -1.519], [1.364, 1.888, -1.519], [4.192, 3.996, -1.519], [4.5, 7.906, -1.519], [1.58, 3.888, -1.519], [7.111, 8.013, -1.519], [4.309, 0.045, -1.519], [4.382, 11.857, -1.519], [4.339, 10.824, 0.0], [4.352, 1.078, 0.0], [2.982, 4.062, 0.0], [5.709, 7.839, 0.0], [2.729, 9.947, 0.0], [5.962, 1.955, 0.0], [5.926, 9.839, 0.0], [2.766, 2.062, 0.0], [2.847, 5.996, 0.0], [5.844, 5.906, 0.0], [5.802, 4.873, 1.519], [2.89, 7.029, 1.519], [7.328, 10.013, 1.519], [1.364, 1.888, 1.519], [4.192, 3.996, 1.519], [4.5, 7.906, 1.519], [1.58, 3.888, 1.519], [7.111, 8.013, 1.519], [4.309, 0.045, 1.519], [4.382, 11.857, 1.519], [4.339, 10.824, 3.038], [4.352, 1.078, 3.038], [2.982, 4.062, 3.038], [5.709, 7.839, 3.038], [2.729, 9.947, 3.038], [5.962, 1.955, 3.038], [5.926, 9.839, 3.038], [2.766, 2.062, 3.038], [2.847, 5.996, 3.038], [5.844, 5.906, 3.038], [5.802, 4.873, 4.557], [2.89, 7.029, 4.557], [7.328, 10.013, 4.557], [1.364, 1.888, 4.557], [4.192, 3.996, 4.557], [4.5, 7.906, 4.557], [1.58, 3.888, 4.557], [7.111, 8.013, 4.557], [4.309, 0.045, 4.557], [4.382, 11.857, 4.557], [4.346, 10.859, 6.149], [4.351, 1.085, 6.064], [2.974, 4.079, 6.064], [5.716, 7.833, 6.039], [2.733, 9.976, 6.071], [5.958, 1.964, 6.058], [5.927, 9.855, 6.07], [2.763, 2.066, 6.067], [2.833, 6.001, 6.085], [5.844, 5.889, 6.092], [1.37, 1.865, 7.545], [7.333, 10.052, 7.573], [4.478, 7.877, 7.519], [7.106, 8.002, 7.546], [5.796, 4.874, 7.645], [2.872, 7.016, 7.636], [1.578, 3.901, 7.586], [4.18, 4.013, 7.586], [4.311, 0.082, 7.591], [4.38, 11.862, 7.694], [5.695, 7.834, 8.953], [2.961, 4.113, 9.065], [5.94, 2.023, 9.048], [2.77, 9.968, 9.067], [4.354, 1.117, 9.108], [5.929, 9.839, 9.076], [2.778, 2.104, 9.094], [2.836, 6.022, 9.193], [5.815, 5.88, 9.196], [4.353, 10.952, 9.442], [1.372, 1.881, 10.475], [4.419, 7.949, 10.437], [7.352, 9.916, 10.498], [7.109, 7.937, 10.412], [1.585, 3.917, 10.584], [4.335, 0.058, 10.609], [4.183, 4.096, 10.61], [2.886, 6.948, 10.909], [5.804, 4.988, 10.926], [5.712, 7.864, 11.809], [5.752, 11.823, 12.078], [2.907, 11.841, 12.083], [2.943, 4.143, 12.141], [4.426, 2.054, 12.892], [1.356, 2.053, 12.949], [7.237, 6.153, 13.216], [7.306, 9.724, 13.218], [4.367, 6.16, 13.248], [4.321, 9.757, 13.23], [2.904, 7.968, 14.142], [5.82, 7.984, 14.256], [7.22, 11.921, 14.292], [1.472, 0.061, 14.322], [1.428, 3.984, 14.308], [4.374, 3.99, 14.318], [2.914, 2.028, 15.14], [5.786, 1.993, 15.212], [2.899, 5.666, 15.591], [5.809, 5.716, 15.636], [2.9, 10.273, 15.599], [5.797, 10.239, 15.613], [7.297, 7.97, 16.203], [4.314, 7.971, 16.194], [1.447, 3.705, 16.814], [4.36, 3.717, 16.821], [4.345, 0.321, 16.817], [1.47, 0.331, 16.824], [7.25, 9.94, 17.755], [4.347, 9.939, 17.755], [7.261, 5.996, 17.765], [4.349, 6.001, 17.766], [5.802, 2.013, 17.792], [2.914, 2.023, 17.781], [2.899, 7.968, 18.564], [5.801, 7.966, 18.55], [2.89, 11.622, 19.126], [5.795, 11.613, 19.128], [5.806, 4.321, 19.128], [2.904, 4.32, 19.124], [4.354, 2.018, 19.735], [1.46, 2.017, 19.726], [7.254, 9.617, 20.274], [4.342, 9.62, 20.278], [4.348, 6.32, 20.28], [7.261, 6.317, 20.282], [4.356, 4.012, 21.276], [1.455, 4.011, 21.252], [4.361, 0.022, 21.277], [1.457, 0.022, 21.252], [5.801, 7.97, 21.296], [2.897, 7.97, 21.307], [5.811, 2.012, 22.035], [2.908, 2.021, 22.04], [5.801, 5.682, 22.583], [2.912, 5.674, 22.612], [5.801, 10.252, 22.581], [2.882, 10.261, 22.61]]}}], "notes_on_the_results": {"notes": ["in cell 1 one or more of the contact's atoms have at least four O neighbours, as in their oxide, which the mixed layer's thickness can miss; the barrier is that of this reacted interface", "at electron barriers under 0.31 eV the Fermi level is inside r²SCAN's own conduction band, whose electrons may hold the barrier up", "a negative interface energy may mean that the two crystals gain by reacting, or may come from where a free chemical potential was put in its range. The barrier is that of the arrangements found, and another search could give a different one", "the search could add or remove atoms at the chemical potentials given, as if from a reservoir, and the interface energy includes what that gained; had the two crystals been their only source, with pure elements left over, the same cells would give 1.08 J/m², or less if those elements reacted in turn", "the valence edge is the highest level on the k-mesh, without spin–orbit coupling, so the gap and the hole barrier may be a little over this method's converged values"]}, "run_times": ["structure search with the learned potential PET-MAD (215 atoms): 1,490 s on 16 vCPUs (AMD EPYC).", "r²SCAN relaxation (215 atoms): 2,033 s on 16 vCPUs (Intel Xeon).", "r²SCAN single point (215 atoms): 3,060 s on 60 vCPUs (Intel Xeon)."]}